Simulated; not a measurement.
{"material": "amorphous SiO₂/largely crystalline HfO₂ with an oxide layer of 75% Po and 25% In", "family": "dipole layers between amorphous silica and largely crystalline hafnia", "design": {"dopant": "Po", "codopant": "In", "share": 25}, "added_cations_1e14_per_cm2": {"In": 1.81, "Po": 5.44}, "method": "Learned potentials made this structure. NEP89 quenched the two films, and PET-MAD relaxed them, and then, with every mass set to 25 u, melted the middle of the stack at 5000 K, held it at 3200 K for 4.5 ps, cooled it to 1400 K in 9 ps and then to 100 K, and relaxed it. r²SCAN at 500 eV (PAW, Γ point, dipole correction) then relaxed it for up to 12 steps, towards 0.12 eV/Å. Atoms tagged 0 stayed where the potentials put them, and those tagged 2 moved as one body. The undoped stacks' and crystalline oxides' values were calculated beforehand in the DFT code, with the same PAW files. A threshold shift is the vacuum step of a blank, which is the same stack with a layer of HfO₂, less this stack's.", "check_against_measurements": "This method missed its check: for six elements, differences between mean shifts were 0.32 V off, where 0.25 was allowed and predicting no change gives 0.44. That supports a large change's direction, and not its size. The other quantities are unchecked. No measured shift was compared for In. No measured shift was compared for Po.", "limits": "There is no silicon channel, gate metal or fixed charge, and the layer was put at the interface by hand. The potentials have no explicit long-range electrostatics. PET-MAD's energies favour large dipoles more than r²SCAN's do, so it probably exaggerates differences between layers. The slab's free faces can set its gap. The melt's height is fixed by an assumed volume for each oxide, which the added thickness mostly repeats.", "note": "This is one small glass. Its step scatters from glass to glass by 0.6 to 1.2 V, depending on the layer, so only the mean of many is a prediction. A state's shares are as the DFT code divides it among the atoms, and another division would give other shares.", "zero_of_the_shifts": "The blank only adds HfO₂ to HfO₂, which should shift nothing, yet its vacuum step lies 0.26 ± 0.05 V from that of the stack with no layer, for an unknown cause. So the zero of these shifts is unsure by about that much, and those from the blank were mostly more negative than the measured ones.", "threshold_shift_of_all_cells_V": {"mean": -0.716, "standard_error": 0.068, "cells": 125, "mean_from_the_stack_with_no_layer": -0.455}, "r2SCAN": {"vacuum_step_hafnia_less_silica_eV": -0.536, "slab_gap_eV": 2.736, "highest_filled_state_shares": {"O": 0.95, "Si": 0.0, "Hf": 0.05, "In": 0.0, "Po": 0.0}, "lowest_empty_state_shares": {"O": 0.46, "Si": 0.01, "Hf": 0.04, "In": 0.2, "Po": 0.28}, "threshold_shift_V": -0.609, "largest_force_left_eV_per_angstrom": 0.091, "dopants": {"In": {"effective_coordination_number": 4.46, "oxygen_bond_angstrom": 2.139, "share_of_its_oxygens_on_Si": 0.27, "share_of_its_oxygens_on_Hf": 0.55}, "Po": {"effective_coordination_number": 3.95, "oxygen_bond_angstrom": 2.115, "share_of_its_oxygens_on_Si": 0.29, "share_of_its_oxygens_on_Hf": 0.48}}, "Si_O_Si_bridges": 42, "oxygens_on_one_Si": 12, "O_O_bonds": 0}, "structure_from_the_learned_potentials": {"cell_angstrom": [10.5, 10.5, 29.0], "elements": "O O O O O O O O O Si O O Si Si O Si Si Si O O O O O O O Si O O O O O Si O O O O O O O O O O Si Si Si O Si O O O Si O O O Si Si O O Si Si Si O Si O Si Si O O Si O Si Si O Hf O O Hf Hf Hf O O Hf Hf O O O O Hf O O O O Hf Hf Hf Hf Hf O O O O Hf Hf O O O Hf O Hf O O O Hf Hf O O Hf O O Hf O Hf O O O Hf Hf O O O O O O Hf O O O O O O O O O O In Po O O O O O O O Po O Po O Po Po O Po O O In O O O", "tags": "01101110110101000101001000100111001000011100110111111101000100000100111121112212122111121122111111222112222212221121222222121221111122122212111111111111111111111111111", "positions_angstrom": [[2.528, 2.356, 7.556], [1.769, 8.639, 10.477], [0.045, 10.368, 10.535], [9.384, 2.866, 5.283], [0.787, 2.238, 12.673], [1.524, 4.308, 11.431], [6.883, 1.458, 18.108], [5.701, 1.542, 7.941], [4.53, 2.06, 10.165], [2.741, 7.783, 9.575], [9.777, 0.232, 5.553], [2.882, 6.398, 10.489], [1.121, 2.605, 8.33], [7.892, 2.804, 11.347], [4.651, 5.591, 5.013], [5.046, 5.304, 8.167], [5.757, 1.38, 6.328], [9.344, 9.625, 9.666], [10.267, 6.33, 7.369], [7.877, 1.714, 12.522], [6.161, 8.542, 7.671], [0.676, 4.146, 8.173], [0.616, 8.513, 15.525], [8.3, 8.687, 6.001], [2.06, 7.514, 8.154], [2.782, 2.344, 5.937], [4.44, 2.027, 12.678], [6.246, 7.569, 5.228], [6.214, 5.723, 7.136], [7.99, 10.279, 10.343], [9.155, 8.063, 9.964], [1.522, 5.926, 11.274], [2.756, 3.814, 5.249], [6.211, 10.37, 5.854], [7.236, 2.301, 9.938], [10.495, 1.789, 7.488], [9.468, 9.701, 8.007], [2.093, 6.323, 5.844], [4.251, 1.66, 5.715], [4.029, 8.752, 9.307], [1.108, 2.283, 9.911], [6.393, 8.302, 10.39], [6.706, 8.83, 6.174], [8.045, 3.649, 5.869], [1.438, 9.954, 11.32], [7.24, 9.203, 12.799], [3.29, 5.213, 5.832], [8.61, 6.371, 11.935], [9.443, 3.303, 11.067], [5.044, 6.538, 9.161], [4.238, 1.018, 11.378], [5.514, 4.026, 9.001], [3.171, 7.176, 16.661], [1.238, 6.626, 12.67], [1.117, 7.121, 6.883], [8.403, 1.548, 17.486], [1.428, 1.684, 5.288], [7.371, 4.934, 5.041], [9.78, 4.975, 8.135], [0.532, 3.013, 11.258], [6.162, 5.963, 5.53], [6.855, 2.518, 5.893], [9.676, 9.382, 6.436], [8.59, 4.231, 7.309], [10.389, 1.69, 5.857], [5.494, 8.092, 9.078], [3.717, 4.89, 7.362], [0.492, 8.458, 6.191], [6.826, 9.612, 11.265], [8.789, 5.45, 9.361], [5.803, 2.468, 9.233], [9.242, 6.542, 10.488], [3.532, 9.133, 23.987], [3.136, 4.23, 18.643], [7.609, 5.566, 17.995], [2.805, 3.914, 16.645], [1.783, 2.733, 23.557], [1.784, 7.982, 23.554], [1.842, 7.934, 13.961], [7.035, 6.692, 23.923], [1.917, 3.043, 19.576], [3.532, 5.318, 22.456], [5.284, 7.981, 23.555], [1.551, 8.486, 18.163], [5.503, 4.794, 13.778], [1.995, 0.852, 17.855], [6.993, 5.652, 20.371], [0.037, 0.068, 22.456], [3.71, 7.275, 14.011], [10.181, 8.07, 20.018], [0.031, 3.883, 23.98], [5.282, 9.448, 22.167], [1.791, 1.167, 19.824], [5.423, 0.967, 19.592], [5.186, 6.513, 19.72], [7.501, 7.361, 17.039], [6.634, 3.741, 18.027], [8.676, 3.063, 17.951], [0.034, 6.694, 23.923], [3.535, 1.443, 23.929], [1.784, 4.197, 22.165], [8.814, 6.392, 19.658], [3.718, 8.643, 17.862], [8.786, 9.452, 22.163], [1.786, 1.47, 21.975], [8.787, 6.723, 21.969], [8.783, 2.731, 23.549], [0.034, 9.135, 23.981], [8.916, 9.7, 19.727], [7.031, 3.882, 23.976], [5.28, 1.469, 21.969], [7.035, 1.442, 23.92], [0.95, 6.939, 16.881], [1.517, 7.116, 19.94], [5.283, 6.72, 21.971], [1.687, 1.384, 15.215], [5.282, 2.732, 23.55], [8.783, 4.2, 22.162], [8.789, 1.472, 21.967], [0.033, 5.317, 22.455], [1.786, 6.719, 21.971], [7.034, 0.065, 22.454], [0.091, 0.213, 20.343], [3.534, 3.884, 23.982], [3.524, 5.427, 20.339], [7.033, 5.317, 22.454], [3.534, 0.066, 22.46], [5.54, 7.695, 17.997], [7.224, 9.188, 16.074], [4.886, 2.79, 19.047], [3.539, 7.886, 19.732], [3.564, 0.338, 20.311], [1.786, 9.446, 22.163], [8.785, 7.984, 23.551], [7.11, 0.014, 20.328], [3.533, 6.692, 23.926], [0.034, 1.442, 23.926], [5.281, 4.198, 22.16], [4.987, 5.143, 18.259], [7.034, 9.133, 23.98], [6.187, 3.45, 16.203], [3.006, 3.985, 13.859], [7.058, 6.85, 15.043], [0.031, 5.588, 20.341], [0.839, 10.224, 16.632], [6.026, 8.908, 14.5], [1.59, 5.943, 15.198], [8.556, 1.436, 15.835], [3.064, 9.718, 16.026], [6.838, 4.028, 11.781], [1.364, 9.521, 12.866], [0.331, 6.26, 10.294], [2.744, 0.454, 11.222], [3.717, 5.553, 15.399], [7.855, 8.129, 19.04], [4.612, 4.025, 12.172], [5.425, 10.44, 11.396], [3.838, 1.072, 16.253], [7.243, 2.412, 14.56], [9.533, 7.007, 17.407], [1.182, 3.201, 14.501], [9.34, 0.241, 17.95], [8.531, 3.957, 14.336], [7.544, 5.553, 13.446], [1.703, 5.805, 18.407], [4.681, 10.488, 17.935], [5.346, 0.428, 14.922]]}, "structure_after_r2SCAN": {"cell_angstrom": [10.5, 10.5, 29.0], "elements": "O O O O O O O O O Si O O Si Si O Si Si Si O O O O O O O Si O O O O O Si O O O O O O O O O O Si Si Si O Si O O O Si O O O Si Si O O Si Si Si O Si O Si Si O O Si O Si Si O Hf O O Hf Hf Hf O O Hf Hf O O O O Hf O O O O Hf Hf Hf Hf Hf O O O O Hf Hf O O O Hf O Hf O O O Hf Hf O O Hf O O Hf O Hf O O O Hf Hf O O O O O O Hf O O O O O O O O O O In Po O O O O O O O Po O Po O Po Po O Po O O In O O O", "tags": "01101110110101000101001000100111001000011100110111111101000100000100111121112212122111121122111111222112222212221121222222121221111122122212111111111111111111111111111", "positions_angstrom": [[2.528, 2.356, 7.556], [1.816, 8.682, 10.452], [0.084, 10.39, 10.531], [9.384, 2.866, 5.283], [0.901, 2.297, 12.677], [1.635, 4.317, 11.359], [7.109, 1.477, 17.967], [5.701, 1.542, 7.941], [4.675, 2.052, 10.213], [2.77, 7.81, 9.552], [9.777, 0.232, 5.553], [2.935, 6.433, 10.459], [1.121, 2.605, 8.33], [7.999, 2.795, 11.276], [4.651, 5.591, 5.013], [5.046, 5.304, 8.167], [5.757, 1.38, 6.328], [9.383, 9.639, 9.662], [10.267, 6.33, 7.369], [7.998, 1.68, 12.422], [6.161, 8.542, 7.671], [0.676, 4.146, 8.173], [0.827, 8.545, 15.459], [8.3, 8.687, 6.001], [2.06, 7.514, 8.154], [2.782, 2.344, 5.937], [4.524, 2.054, 12.697], [6.246, 7.569, 5.228], [6.214, 5.723, 7.136], [8.011, 10.284, 10.301], [9.216, 8.081, 9.983], [1.583, 5.932, 11.232], [2.756, 3.814, 5.249], [6.211, 10.37, 5.854], [7.359, 2.335, 9.837], [10.495, 1.789, 7.488], [9.468, 9.701, 8.007], [2.093, 6.323, 5.844], [4.251, 1.66, 5.715], [4.065, 8.758, 9.278], [1.16, 2.268, 9.904], [6.425, 8.302, 10.389], [6.706, 8.83, 6.174], [8.045, 3.649, 5.869], [1.498, 9.994, 11.304], [7.376, 9.184, 12.766], [3.29, 5.213, 5.832], [8.683, 6.385, 11.93], [9.54, 3.344, 11.045], [5.083, 6.529, 9.173], [4.324, 1.02, 11.417], [5.518, 4.025, 9.004], [3.405, 7.217, 16.566], [1.324, 6.626, 12.631], [1.117, 7.121, 6.883], [8.639, 1.572, 17.385], [1.428, 1.684, 5.288], [7.371, 4.934, 5.041], [9.78, 4.975, 8.135], [0.624, 3.032, 11.25], [6.162, 5.963, 5.53], [6.855, 2.518, 5.893], [9.676, 9.382, 6.436], [8.59, 4.231, 7.309], [10.389, 1.69, 5.857], [5.524, 8.084, 9.081], [3.717, 4.89, 7.362], [0.492, 8.458, 6.191], [6.89, 9.602, 11.263], [8.807, 5.466, 9.364], [5.884, 2.477, 9.214], [9.296, 6.552, 10.479], [3.784, 9.107, 23.852], [3.35, 4.239, 18.507], [7.8, 5.583, 17.844], [3.036, 3.922, 16.484], [2.035, 2.706, 23.421], [2.036, 7.955, 23.419], [2.006, 7.94, 13.887], [7.287, 6.666, 23.788], [2.14, 3.038, 19.421], [3.785, 5.291, 22.321], [5.536, 7.954, 23.42], [1.771, 8.516, 18.074], [5.603, 4.888, 13.664], [2.301, 0.81, 17.752], [7.221, 5.587, 20.222], [0.289, 0.041, 22.32], [3.878, 7.32, 13.879], [10.416, 8.059, 19.916], [0.283, 3.857, 23.845], [5.534, 9.421, 22.032], [2.041, 1.168, 19.724], [5.669, 0.997, 19.49], [5.426, 6.495, 19.584], [7.697, 7.396, 16.976], [6.834, 3.766, 17.869], [8.884, 3.1, 17.84], [0.286, 6.667, 23.788], [3.787, 1.417, 23.794], [2.036, 4.17, 22.03], [9.057, 6.375, 19.555], [3.925, 8.687, 17.786], [9.038, 9.425, 22.028], [2.038, 1.444, 21.84], [9.039, 6.696, 21.833], [9.036, 2.704, 23.414], [0.286, 9.108, 23.845], [9.16, 9.701, 19.635], [7.283, 3.855, 23.841], [5.532, 1.442, 21.834], [7.287, 1.415, 23.784], [1.152, 6.97, 16.808], [1.742, 7.123, 19.842], [5.536, 6.693, 21.836], [1.94, 1.441, 15.145], [5.534, 2.705, 23.415], [9.035, 4.174, 22.026], [9.041, 1.445, 21.832], [0.285, 5.29, 22.319], [2.038, 6.692, 21.836], [7.286, 0.039, 22.319], [0.351, 0.193, 20.202], [3.786, 3.858, 23.847], [3.803, 5.379, 20.199], [7.285, 5.29, 22.319], [3.786, 0.04, 22.325], [5.764, 7.739, 17.884], [7.536, 9.206, 15.922], [5.114, 2.81, 18.892], [3.771, 7.855, 19.619], [3.818, 0.326, 20.166], [2.038, 9.419, 22.028], [9.037, 7.957, 23.416], [7.343, 0.011, 20.185], [3.785, 6.666, 23.791], [0.286, 1.416, 23.791], [5.533, 4.172, 22.025], [5.187, 5.175, 18.052], [7.286, 9.106, 23.844], [6.372, 3.433, 16.04], [3.156, 4.08, 13.741], [7.106, 6.828, 15.019], [0.28, 5.577, 20.193], [1.055, 10.265, 16.541], [6.212, 8.932, 14.474], [1.774, 5.982, 15.127], [8.827, 1.474, 15.731], [3.329, 9.729, 15.888], [6.915, 3.976, 11.742], [1.452, 9.546, 12.843], [0.379, 6.256, 10.265], [2.825, 0.481, 11.217], [3.921, 5.616, 15.311], [8.084, 8.121, 18.959], [4.737, 4.02, 12.118], [5.486, 10.413, 11.477], [4.088, 1.07, 16.184], [7.477, 2.375, 14.484], [9.748, 7.002, 17.326], [1.41, 3.246, 14.474], [9.578, 0.27, 17.847], [8.716, 3.957, 14.234], [7.656, 5.545, 13.442], [1.954, 5.823, 18.283], [4.952, 10.506, 17.812], [5.624, 0.463, 14.866]]}, "run_times": ["melt and quench of 2 cells with the learned potential PET-MAD, 64 runs (167 atoms): 2,156 to 4,934 s each on 4 vCPUs (AMD EPYC, Intel Xeon).", "r²SCAN relaxation, 125 runs (167 atoms): 555 to 2,486 s each on 16 vCPUs (AMD EPYC, Intel Xeon).", "HSE06 single point, 4 runs (167 atoms): 668 to 1,699 s each on 16 vCPUs (AMD EPYC, Intel Xeon)."]}